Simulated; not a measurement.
{"material": "amorphous SiO₂/largely crystalline HfO₂ with an oxide layer of 50% Ba and 50% P", "family": "dipole layers between amorphous silica and largely crystalline hafnia", "design": {"dopant": "P", "codopant": "Ba", "share": 50}, "added_cations_1e14_per_cm2": {"Ba": 3.63, "P": 3.63}, "method": "Learned potentials made this structure. NEP89 quenched the two films, and PET-MAD relaxed them, and then, with every mass set to 25 u, melted the middle of the stack at 5000 K, held it at 3200 K for 4.5 ps, cooled it to 1400 K in 9 ps and then to 100 K, and relaxed it. r²SCAN at 500 eV (PAW, Γ point, dipole correction) then relaxed it for up to 12 steps, towards 0.12 eV/Å. Atoms tagged 0 stayed where the potentials put them, and those tagged 2 moved as one body. The undoped stacks' and crystalline oxides' values were calculated beforehand in the DFT code, with the same PAW files. A threshold shift is the vacuum step of a blank, which is the same stack with a layer of HfO₂, less this stack's. In trials with P alone, no chain of bonds joined the silica to the hafnia in 3 of 16 cells. The shift of such a cell is that of two separate faces with the oxide between them, and not of a bonded gate stack.", "check_against_measurements": "This method missed its check: for six elements, differences between mean shifts were 0.32 V off, where 0.25 was allowed and predicting no change gives 0.44. That supports a large change's direction, and not its size. The other quantities are unchecked. No measured shift was compared for Ba. No measured shift was compared for P.", "limits": "There is no silicon channel, gate metal or fixed charge, and the layer was put at the interface by hand. The potentials have no explicit long-range electrostatics. PET-MAD's energies favour large dipoles more than r²SCAN's do, so it probably exaggerates differences between layers. The slab's free faces can set its gap. The melt's height is fixed by an assumed volume for each oxide, which the added thickness mostly repeats.", "note": "This is one small glass. Its step scatters from glass to glass by 0.6 to 1.2 V, depending on the layer, so only the mean of many is a prediction. A state's shares are as the DFT code divides it among the atoms, and another division would give other shares.", "zero_of_the_shifts": "The blank only adds HfO₂ to HfO₂, which should shift nothing, yet its vacuum step lies 0.26 ± 0.05 V from that of the stack with no layer, for an unknown cause. So the zero of these shifts is unsure by about that much, and those from the blank were mostly more negative than the measured ones.", "threshold_shift_of_all_cells_V": {"mean": -0.84, "standard_error": 0.082, "cells": 128, "mean_from_the_stack_with_no_layer": -0.575}, "r2SCAN": {"vacuum_step_hafnia_less_silica_eV": -2.104, "slab_gap_eV": 2.837, "highest_filled_state_shares": {"Si": 0.04, "O": 0.91, "Hf": 0.0, "Ba": 0.05, "P": 0.0}, "lowest_empty_state_shares": {"Si": 0.0, "O": 0.39, "Hf": 0.61, "Ba": 0.0, "P": 0.0}, "threshold_shift_V": 0.731, "largest_force_left_eV_per_angstrom": 0.253, "dopants": {"Ba": {"effective_coordination_number": 4.63, "oxygen_bond_angstrom": 2.637, "share_of_its_oxygens_on_Si": 0.62, "share_of_its_oxygens_on_Hf": 0.48}, "P": {"effective_coordination_number": 3.88, "oxygen_bond_angstrom": 1.537, "share_of_its_oxygens_on_Si": 0.06, "share_of_its_oxygens_on_Hf": 0.69}}, "Si_O_Si_bridges": 42, "oxygens_on_one_Si": 12, "O_O_bonds": 0}, "structure_from_the_learned_potentials": {"cell_angstrom": [10.5, 10.5, 30.0], "elements": "Si Si Si O Si O Si O O O O Si Si Si Si O O Si O Si Si O O Si O Si O O Si O O Si O Si O Si Si O Si Si Si O O O O O O O O Si O O O O Si O O O O O O O O O O O O O O O O O O Hf Hf O O O O O O O O O Hf O O O O O O O O Hf O O O Hf O Hf O O Hf O Hf Hf Hf O O O Hf O O Hf Hf O O Hf O O Hf Hf O O O Hf Hf O O Hf Hf O Hf O O O O Hf Hf O O Hf O O O Ba O P P P O O O O O Ba O O O O P Ba Ba O O O", "tags": "1011110001110111010111011010011010000100011100000101010010010000010101112111121121112221222121112212112211222222221122221121211112112121121212211111111111111111111111", "positions_angstrom": [[3.032, 5.537, 11.408], [4.583, 10.281, 6.168], [4.58, 9.927, 17.172], [7.399, 0.502, 14.6], [8.164, 1.338, 13.403], [8.015, 3.908, 10.178], [7.96, 3.932, 8.554], [3.571, 0.845, 5.41], [2.392, 4.998, 7.672], [0.7, 10.325, 11.098], [5.914, 6.815, 9.743], [8.496, 5.108, 11.185], [2.43, 1.911, 5.927], [2.275, 0.152, 11.194], [5.849, 6.661, 11.346], [2.871, 0.641, 9.806], [4.439, 0.126, 7.771], [2.589, 2.826, 12.81], [9.932, 1.533, 7.426], [10.142, 3.798, 13.572], [9.599, 10.295, 10.943], [5.613, 6.29, 16.724], [4.771, 2.489, 8.949], [4.614, 9.409, 12.394], [5.537, 8.111, 11.973], [3.667, 1.329, 8.573], [3.039, 6.027, 9.85], [2.744, 3.464, 5.499], [8.448, 7.494, 6.725], [4.856, 0.632, 16.135], [3.109, 9.344, 11.72], [3.612, 7.319, 6.455], [2.877, 3.877, 11.557], [7.721, 10.218, 5.987], [0.664, 5.128, 5.806], [2.115, 6.365, 8.504], [6.062, 6.389, 8.194], [9.376, 2.358, 13.816], [2.249, 4.91, 6.047], [8.604, 1.15, 8.28], [9.87, 1.815, 5.823], [2.324, 1.343, 12.268], [9.438, 8.717, 10.493], [9.037, 6.252, 10.212], [9.361, 3.34, 5.485], [0.924, 1.578, 5.358], [7.606, 2.42, 8.095], [9.434, 7.773, 8.003], [8.337, 8.736, 5.685], [9.832, 7.459, 9.518], [4.711, 6.505, 7.333], [4.663, 5.648, 11.818], [7.852, 10.403, 7.599], [8.835, 0.234, 12.318], [9.651, 4.77, 6.229], [9.295, 4.494, 7.801], [0.813, 6.865, 9.348], [6.132, 10.405, 5.641], [3.072, 6.178, 5.399], [9.603, 4.404, 12.092], [4.128, 8.732, 5.869], [7.008, 7.414, 7.419], [8.808, 6.131, 5.895], [6.715, 4.896, 8.183], [2.352, 7.602, 7.465], [6.858, 2.199, 13.001], [8.712, 0.802, 5.243], [2.186, 6.266, 12.519], [2.51, 1.845, 7.554], [9.025, 0.787, 9.792], [7.183, 5.827, 11.883], [1.256, 3.39, 13.532], [8.718, 1.734, 24.683], [3.396, 6.991, 20.593], [8.594, 10.317, 20.648], [0.734, 8.795, 17.04], [2.049, 7.338, 18.408], [8.688, 3.485, 22.729], [8.955, 4.656, 18.841], [9.618, 2.42, 18.037], [1.033, 8.72, 24.757], [4.699, 8.79, 21.024], [7.307, 4.978, 20.913], [2.398, 4.787, 17.846], [4.842, 5.222, 23.213], [8.721, 8.727, 24.693], [8.685, 10.474, 22.737], [2.022, 5.554, 20.487], [5.962, 3.476, 22.917], [3.472, 1.727, 24.695], [8.691, 6.985, 22.728], [4.674, 1.916, 21.119], [0.718, 6.979, 22.928], [2.65, 3.575, 20.835], [9.805, 10.387, 19.006], [9.893, 5.328, 21.145], [3.474, 8.718, 24.683], [7.432, 6.976, 24.31], [9.77, 1.629, 21.019], [10.098, 5.231, 23.214], [5.88, 4.701, 18.624], [7.508, 8.464, 20.791], [7.426, 3.48, 24.309], [3.439, 6.956, 22.735], [8.407, 6.659, 20.528], [3.281, 0.003, 20.52], [10.098, 8.726, 23.226], [3.432, 10.479, 22.738], [3.433, 3.467, 22.729], [3.472, 5.214, 24.689], [10.098, 1.728, 23.221], [1.031, 1.729, 24.752], [1.028, 5.228, 24.747], [7.429, 10.478, 24.317], [6.038, 8.844, 19.395], [9.976, 7.054, 19.147], [0.71, 3.478, 22.931], [2.183, 10.474, 24.327], [6.282, 8.724, 24.741], [0.711, 10.476, 22.943], [8.956, 3.523, 20.614], [5.783, 3.61, 20.324], [6.277, 5.227, 24.739], [7.052, 0.02, 19.458], [8.718, 5.235, 24.68], [0.654, 5.399, 18.877], [5.348, 0.963, 14.092], [10.477, 4.599, 17.064], [10.004, 8.846, 21.09], [2.181, 6.97, 24.32], [0.604, 8.785, 19.338], [2.199, 8.624, 20.709], [4.841, 1.728, 23.219], [2.016, 2.275, 17.767], [6.279, 1.733, 24.742], [7.37, 2.52, 19.997], [1.846, 10.407, 19.062], [4.85, 8.722, 23.217], [0.668, 1.539, 19.167], [5.957, 10.477, 22.933], [4.409, 10.292, 18.811], [2.182, 3.474, 24.318], [5.964, 6.972, 22.918], [4.458, 5.076, 21.131], [2.034, 1.642, 20.813], [5.5, 3.018, 11.076], [8.034, 3.677, 16.606], [9.213, 3.848, 17.482], [2.05, 8.027, 16.963], [5.838, 6.152, 18.183], [4.044, 3.348, 16.63], [9.938, 5.049, 14.496], [5.269, 0.358, 12.063], [0.707, 3.545, 19.848], [3.796, 3.256, 19.176], [4.048, 5.31, 15.01], [3.981, 2.654, 13.667], [4.564, 9.58, 14.001], [5.946, 9.083, 17.354], [2.14, 7.027, 15.839], [3.065, 3.403, 17.747], [7.476, 1.083, 17.158], [0.349, 7.178, 13.91], [7.074, 6.942, 18.778], [3.27, 8.989, 16.824], [4.72, 6.961, 19.015]]}, "structure_after_r2SCAN": {"cell_angstrom": [10.5, 10.5, 30.0], "elements": "Si Si Si O Si O Si O O O O Si Si Si Si O O Si O Si Si O O Si O Si O O Si O O Si O Si O Si Si O Si Si Si O O O O O O O O Si O O O O Si O O O O O O O O O O O O O O O O O O Hf Hf O O O O O O O O O Hf O O O O O O O O Hf O O O Hf O Hf O O Hf O Hf Hf Hf O O O Hf O O Hf Hf O O Hf O O Hf Hf O O O Hf Hf O O Hf Hf O Hf O O O O Hf Hf O O Hf O O O Ba O P P P O O O O O Ba O O O O P Ba Ba O O O", "tags": "1011110001110111010111011010011010000100011100000101010010010000010101112111121121112221222121112212112211222222221122221121211112112121121212211111111111111111111111", "positions_angstrom": [[3.076, 5.645, 11.429], [4.583, 10.281, 6.168], [5.256, 10.73, 17.144], [7.625, 0.647, 14.541], [8.357, 1.41, 13.303], [8.053, 3.933, 10.176], [7.96, 3.932, 8.554], [3.571, 0.845, 5.41], [2.392, 4.998, 7.672], [0.806, 10.332, 11.112], [5.941, 6.851, 9.742], [8.543, 5.135, 11.182], [2.43, 1.911, 5.927], [2.368, 0.203, 11.23], [5.92, 6.732, 11.34], [2.916, 0.614, 9.803], [4.439, 0.126, 7.771], [2.725, 2.929, 12.784], [9.932, 1.533, 7.426], [10.289, 3.853, 13.507], [9.716, 10.31, 10.899], [6.46, 7.236, 16.642], [4.771, 2.489, 8.949], [4.793, 9.551, 12.41], [5.668, 8.174, 12.045], [3.667, 1.329, 8.573], [3.063, 6.098, 9.855], [2.744, 3.464, 5.499], [8.448, 7.494, 6.725], [5.327, 1.371, 16.031], [3.255, 9.458, 11.826], [3.612, 7.319, 6.455], [2.95, 3.99, 11.535], [7.721, 10.218, 5.987], [0.664, 5.128, 5.806], [2.115, 6.365, 8.504], [6.062, 6.389, 8.194], [9.558, 2.398, 13.814], [2.249, 4.91, 6.047], [8.604, 1.15, 8.28], [9.87, 1.815, 5.823], [2.397, 1.458, 12.223], [9.517, 8.751, 10.454], [9.008, 6.293, 10.196], [9.361, 3.34, 5.485], [0.924, 1.578, 5.358], [7.606, 2.42, 8.095], [9.434, 7.773, 8.003], [8.337, 8.736, 5.685], [9.849, 7.468, 9.508], [4.711, 6.505, 7.333], [4.707, 5.778, 11.841], [7.852, 10.403, 7.599], [8.978, 0.288, 12.266], [9.651, 4.77, 6.229], [9.295, 4.494, 7.801], [0.801, 6.811, 9.336], [6.132, 10.405, 5.641], [3.072, 6.178, 5.399], [9.674, 4.421, 12.056], [4.128, 8.732, 5.869], [7.008, 7.414, 7.419], [8.808, 6.131, 5.895], [6.715, 4.896, 8.183], [2.352, 7.602, 7.465], [7.086, 2.321, 12.874], [8.712, 0.802, 5.243], [2.26, 6.388, 12.556], [2.51, 1.845, 7.554], [9.091, 0.798, 9.771], [7.221, 5.849, 11.901], [1.391, 3.471, 13.517], [9.511, 2.696, 24.61], [4.172, 7.863, 20.502], [9.347, 11.327, 20.536], [1.474, 9.585, 17.022], [2.775, 8.155, 18.42], [9.481, 4.447, 22.656], [9.763, 5.461, 18.795], [10.505, 3.318, 17.78], [1.826, 9.682, 24.684], [5.472, 9.718, 20.956], [8.118, 5.934, 20.843], [3.018, 5.648, 17.772], [5.635, 6.184, 23.14], [9.514, 9.689, 24.62], [9.478, 11.436, 22.664], [2.829, 6.411, 20.424], [6.755, 4.438, 22.844], [4.265, 2.689, 24.622], [9.484, 7.946, 22.654], [5.426, 2.988, 21.042], [1.511, 7.941, 22.855], [3.505, 4.423, 20.733], [10.566, 11.315, 18.903], [10.703, 6.278, 21.054], [4.266, 9.68, 24.61], [8.225, 7.938, 24.236], [10.6, 2.552, 20.947], [10.891, 6.193, 23.141], [6.709, 5.65, 18.544], [8.279, 9.457, 20.73], [8.219, 4.442, 24.236], [4.232, 7.918, 22.662], [9.176, 7.638, 20.498], [3.994, 0.828, 20.449], [10.891, 9.688, 23.153], [4.225, 11.441, 22.665], [4.226, 4.429, 22.656], [4.264, 6.176, 24.616], [10.891, 2.69, 23.148], [1.824, 2.69, 24.678], [1.821, 6.19, 24.674], [8.222, 11.44, 24.244], [6.823, 9.79, 19.324], [10.694, 7.965, 19.108], [1.503, 4.44, 22.858], [2.976, 11.436, 24.254], [7.075, 9.686, 24.668], [1.504, 11.437, 22.87], [9.772, 4.442, 20.585], [6.618, 4.578, 20.244], [7.07, 6.189, 24.666], [7.854, 0.952, 19.261], [9.511, 6.197, 24.607], [1.373, 6.282, 18.87], [5.596, 1.201, 13.987], [11.063, 5.669, 16.903], [10.759, 9.825, 21.018], [2.974, 7.932, 24.247], [1.339, 9.685, 19.275], [2.952, 9.506, 20.65], [5.634, 2.69, 23.146], [2.85, 3.139, 17.667], [7.072, 2.695, 24.669], [8.174, 3.375, 20.132], [2.596, 11.276, 18.97], [5.642, 9.684, 23.144], [1.462, 2.449, 19.024], [6.75, 11.439, 22.86], [5.139, 11.147, 18.765], [2.975, 4.436, 24.245], [6.757, 7.934, 22.845], [5.292, 6.041, 21.054], [2.839, 2.524, 20.69], [5.542, 3.118, 11.006], [8.637, 4.503, 16.712], [9.931, 4.731, 17.378], [2.77, 8.792, 16.946], [6.648, 7.098, 18.103], [4.714, 4.403, 16.436], [10.036, 5.041, 14.482], [5.455, 0.454, 11.975], [1.487, 4.417, 19.777], [4.595, 4.233, 19.015], [4.897, 6.416, 14.815], [4.153, 2.723, 13.556], [4.834, 9.767, 14.025], [6.679, 9.982, 17.281], [2.838, 7.762, 15.858], [3.808, 4.344, 17.614], [8.318, 1.826, 16.813], [0.697, 7.107, 14.379], [7.865, 7.895, 18.722], [4.009, 9.706, 16.854], [5.499, 7.871, 18.92]]}, "run_times": ["melt and quench of 2 cells with the learned potential PET-MAD, 64 runs (166 atoms): 2,567 to 7,205 s each on 4 vCPUs (AMD EPYC, Intel Xeon).", "r²SCAN relaxation, 128 runs (166 atoms): 124 to 1,775 s each on 16 vCPUs (AMD EPYC, Intel Xeon).", "HSE06 single point, 4 runs (166 atoms): 391 to 830 s each on 16 vCPUs (AMD EPYC)."]}